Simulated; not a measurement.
{"material": "amorphous Si₀.₈Ge₀.₂O₂ on 4H-SiC", "family": "amorphous insulators on GaN and silicon carbide", "design": {"channel": "4H-SiC", "host": "Si", "guest": "Ge", "share": 0.2, "nitrogen": 0}, "what": "one cell of amorphous Si₀.₈Ge₀.₂O₂", "formula": "Ge8O80Si32", "method": "Quenched from the melt with the learned potential PET-MAD, which also gave the vibrations, and relaxed with its cell in r²SCAN (our DFT code). The gap with vibrations is from one snapshot, so its difference from the gap at rest is noisy. A gap is at Γ. It passes over one filled level for every 20 anions, and up to as many empty ones that are spread over fewer than ten atoms. The optical permittivity is from r²SCAN in VASP.", "check_against_measurements": {"summary": "Barriers for holes were compared with 18 photoemission values from three groups, mostly of simple oxides on GaN. A change of insulator within one group's values was 0.63 eV off, against 1.03 eV for predicting no change, but among the metal oxides alone it was hardly better than predicting no change. Barriers for electrons failed the same check (1.6 eV off, no better than no change), and oxynitrides, the interface's own dipole and the other properties are unchecked.", "properties": {"barrier for holes": {"bar": "missed, with an error in a change of 0.63 eV, where 0.5 was allowed and predicting no change gives 1.03", "least_change_taken_as_resolved": "0.65 eV"}}, "failed": {"barrier for electrons": "an error in a change of 1.63 eV, against a bar of 0.50 and 1.60 for predicting no change"}}, "known_limit": "Against 12 measured cases on GaN and SiC, ten of this method's conduction edges were within about 0.8 eV, as often high as low. MgO's was about 3 eV too low, and that of an oxide of Al and Ti 1.5 eV too high. So a change in the barrier for electrons between insulators was no better than predicting none.", "caveats": ["By our own rule, a cell is partly crystallised if its cations' strongest Bragg peak is over half a perfect crystal's. Glassy ones have 0.15 to 0.4 of it, and some lie between.", "The hybrid's gaps of these glasses can miss those of real films by about 2 eV either way. Silica's is 9.9 eV against a measured 8.9 (Afanas'ev and Stesmans, 2000), and MgO's barriers on GaN are 2.3 eV for holes and 0.1 for electrons, against a measured 1.2 and 2.8 (Supardan and colleagues, 2019)."], "quench_ps": 13.8, "partly_crystallised": false, "density_g_cm3": 2.45, "optical_permittivity_zz": 2.154, "gap_ev": {"r2scan": 5.258, "hse06": 6.473, "dielectric_dependent_pbe0": 9.582, "dielectric_dependent_pbe0_with_vibrations": 9.19}, "cations": {"Ge": {"anions_around": 4.0, "median_bond_angstrom": 1.741}, "Si": {"anions_around": 4.0, "median_bond_angstrom": 1.622}}, "largest_force_left_ev_angstrom": 0.019, "structure_from_learned_potential": {"lattice_angstrom": [[12.24, 0.0, 0.0], [0.0, 12.24, 0.0], [0.0, 0.0, 12.24]], "sites_fractional": [["O", 0.7606, 0.2323, 0.7897], ["O", 0.4724, 0.335, 0.2701], ["O", 0.1033, 0.1102, 0.8273], ["O", 0.4117, 0.0923, 0.635], ["O", 0.7031, 0.3776, 0.6785], ["O", 0.9129, 0.5484, 0.2611], ["O", 0.0534, 0.1229, 0.399], ["Si", 0.998, 0.6311, 0.1984], ["O", 0.6888, 0.0482, 0.9442], ["O", 0.2759, 0.8995, 0.9629], ["O", 0.8008, 0.8389, 0.2616], ["O", 0.8005, 0.1758, 0.089], ["O", 0.2303, 0.4062, 0.6146], ["O", 0.5827, 0.7874, 0.6082], ["Si", 0.4714, 0.7219, 0.6365], ["O", 0.3599, 0.7929, 0.6258], ["Si", 0.4708, 0.8971, 0.2079], ["Si", 0.3328, 0.1252, 0.5342], ["O", 0.9242, 0.7046, 0.1145], ["O", 0.2461, 0.2994, 0.3271], ["O", 0.0835, 0.3095, 0.9827], ["Si", 0.3868, 0.5648, 0.455], ["Si", 0.5268, 0.4984, 0.045], ["Si", 0.851, 0.902, 0.6782], ["Si", 0.7959, 0.4974, 0.2184], ["O", 0.4783, 0.6882, 0.7647], ["Si", 0.1397, 0.5765, 0.9975], ["O", 0.2608, 0.2846, 0.8958], ["O", 0.8237, 0.3851, 0.1526], ["Ge", 0.0917, 0.1445, 0.5329], ["Si", 0.1924, 0.5329, 0.5845], ["Si", 0.0496, 0.8883, 0.5457], ["O", 0.0641, 0.8942, 0.907], ["O", 0.2014, 0.8827, 0.2901], ["O", 0.7564, 0.9316, 0.5907], ["O", 0.2139, 0.8081, 0.7832], ["Ge", 0.0, 0.0141, 0.8556], ["O", 0.6023, 0.9055, 0.2202], ["O", 0.905, 0.0432, 0.2676], ["O", 0.4336, 0.772, 0.1835], ["Si", 0.802, 0.2599, 0.1909], ["O", 0.222, 0.1801, 0.5823], ["Ge", 0.1248, 0.2482, 0.8568], ["O", 0.0623, 0.4926, 0.5896], ["O", 0.681, 0.6239, 0.7795], ["Ge", 0.4065, 0.9531, 0.9764], ["O", 0.5446, 0.2696, 0.7869], ["O", 0.0642, 0.5361, 0.8952], ["O", 0.9463, 0.8383, 0.6118], ["Si", 0.5418, 0.0683, 0.636], ["Si", 0.1798, 0.8246, 0.9083], ["O", 0.5581, 0.5947, 0.956], ["Si", 0.8239, 0.6482, 0.0495], ["Ge", 0.6072, 0.3701, 0.2434], ["O", 0.6658, 0.8374, 0.4198], ["O", 0.4604, 0.0765, 0.9199], ["O", 0.0357, 0.2743, 0.5566], ["O", 0.4718, 0.403, 0.9653], ["Si", 0.7695, 0.3685, 0.7982], ["O", 0.2767, 0.1035, 0.2428], ["O", 0.5286, 0.8903, 0.9226], ["Si", 0.5468, 0.3824, 0.8566], ["Si", 0.4877, 0.6625, 0.2345], ["O", 0.6123, 0.7, 0.2686], ["O", 0.6189, 0.1746, 0.6114], ["O", 0.2319, 0.4791, 0.0069], ["O", 0.7845, 0.8338, 0.7688], ["Si", 0.2126, 0.2183, 0.224], ["Ge", 0.7841, 0.7077, 0.827], ["O", 0.8863, 0.4258, 0.8089], ["O", 0.9137, 0.0776, 0.9472], ["O", 0.6983, 0.467, 0.3064], ["O", 0.5862, 0.0213, 0.752], ["O", 0.7679, 0.7338, 0.967], ["Si", 0.8011, 0.0657, 0.0152], ["O", 0.4052, 0.205, 0.4568], ["O", 0.4104, 0.4348, 0.455], ["Ge", 0.2883, 0.9893, 0.3274], ["O", 0.0288, 0.8747, 0.4161], ["Si", 0.1002, 0.3669, 0.6285], ["O", 0.895, 0.2432, 0.2846], ["O", 0.4208, 0.9745, 0.1154], ["Si", 0.6436, 0.8829, 0.5394], ["O", 0.0633, 0.0152, 0.5858], ["O", 0.8195, 0.9584, 0.091], ["O", 0.6106, 0.4193, 0.1096], ["O", 0.0777, 0.3304, 0.7524], ["O", 0.4564, 0.6187, 0.5541], ["Si", 0.6729, 0.8178, 0.2907], ["O", 0.8696, 0.545, 0.9803], ["O", 0.5159, 0.4832, 0.7762], ["Si", 0.0777, 0.8363, 0.2991], ["O", 0.6779, 0.4025, 0.89], ["Si", 0.9362, 0.5344, 0.8674], ["O", 0.2792, 0.0238, 0.4652], ["O", 0.4217, 0.6225, 0.3418], ["O", 0.2155, 0.6304, 0.671], ["O", 0.911, 0.9999, 0.7442], ["O", 0.4198, 0.9383, 0.3222], ["O", 0.0668, 0.7043, 0.2849], ["O", 0.7456, 0.5921, 0.1386], ["Si", 0.2366, 0.7615, 0.6636], ["Si", 0.5755, 0.0127, 0.8839], ["Si", 0.5575, 0.5999, 0.822], ["Si", 0.9847, 0.1474, 0.2896], ["O", 0.2535, 0.2859, 0.1175], ["Ge", 0.3797, 0.3205, 0.3777], ["O", 0.1729, 0.7049, 0.9709], ["O", 0.0832, 0.5695, 0.1176], ["O", 0.1563, 0.8178, 0.5762], ["O", 0.2544, 0.5755, 0.4744], ["O", 0.4704, 0.5664, 0.1445], ["O", 0.084, 0.1865, 0.2084], ["Si", 0.6537, 0.2552, 0.7072], ["Si", 0.881, 0.9292, 0.2037], ["O", 0.6815, 0.2491, 0.2471], ["O", 0.5608, 0.9851, 0.5363], ["Si", 0.2134, 0.346, 0.007], ["O", 0.9076, 0.6428, 0.7955], ["O", 0.0055, 0.8838, 0.1988]]}, "structure_after_r2scan": {"lattice_angstrom": [[12.146, -0.852, -0.442], [-0.852, 12.202, 0.239], [-0.442, 0.239, 12.7]], "sites_fractional": [["O", 0.7022, 0.229, 0.8203], ["O", 0.5284, 0.3403, 0.31], ["O", 0.1103, 0.115, 0.8462], ["O", 0.3908, 0.0474, 0.6104], ["O", 0.6673, 0.3852, 0.7145], ["O", 0.9711, 0.5375, 0.241], ["O", 0.0472, 0.1969, 0.3981], ["Si", 0.054, 0.6329, 0.1822], ["O", 0.7009, 0.0186, 0.9277], ["O", 0.2713, 0.9258, 0.9201], ["O", 0.7741, 0.8695, 0.2878], ["O", 0.811, 0.1839, 0.0466], ["O", 0.2189, 0.4064, 0.6519], ["O", 0.5788, 0.797, 0.6213], ["Si", 0.4642, 0.7215, 0.6483], ["O", 0.3591, 0.7906, 0.6353], ["Si", 0.4394, 0.8818, 0.21], ["Si", 0.3312, 0.1151, 0.5154], ["O", 0.9884, 0.6936, 0.0848], ["O", 0.2884, 0.3125, 0.3199], ["O", 0.0963, 0.3107, 0.9905], ["Si", 0.3846, 0.5479, 0.4686], ["Si", 0.5154, 0.5048, 0.0637], ["Si", 0.8664, 0.8934, 0.663], ["Si", 0.8415, 0.4968, 0.2045], ["O", 0.475, 0.686, 0.7727], ["Si", 0.16, 0.5861, 0.9951], ["O", 0.2627, 0.3068, 0.8961], ["O", 0.8396, 0.3956, 0.1226], ["Ge", 0.097, 0.1512, 0.5199], ["Si", 0.1819, 0.5156, 0.5841], ["Si", 0.0493, 0.8806, 0.5251], ["O", 0.0586, 0.8798, 0.8867], ["O", 0.1565, 0.9401, 0.2492], ["O", 0.769, 0.928, 0.5803], ["O", 0.1944, 0.7977, 0.7648], ["Ge", 0.0034, 0.0042, 0.8529], ["O", 0.5728, 0.9061, 0.2302], ["O", 0.9427, 0.0402, 0.2768], ["O", 0.4025, 0.75, 0.2011], ["Si", 0.8117, 0.2633, 0.1469], ["O", 0.2384, 0.1826, 0.5565], ["Ge", 0.1192, 0.2552, 0.8682], ["O", 0.0499, 0.4568, 0.5787], ["O", 0.6722, 0.6261, 0.8123], ["Ge", 0.4056, 0.9503, 0.9732], ["O", 0.4932, 0.273, 0.8074], ["O", 0.0529, 0.5339, 0.9206], ["O", 0.9483, 0.8307, 0.5981], ["Si", 0.5239, 0.0539, 0.6378], ["Si", 0.1755, 0.8269, 0.8833], ["O", 0.544, 0.6038, 0.9744], ["Si", 0.8587, 0.6599, 0.0486], ["Ge", 0.6421, 0.3674, 0.2367], ["O", 0.6271, 0.8413, 0.427], ["O", 0.4886, 0.0722, 0.9292], ["O", 0.0409, 0.2316, 0.6042], ["O", 0.4579, 0.3969, 0.9938], ["Si", 0.7356, 0.3646, 0.8308], ["O", 0.31, 0.1321, 0.2224], ["O", 0.5078, 0.8771, 0.9247], ["Si", 0.5167, 0.3793, 0.8837], ["Si", 0.467, 0.6479, 0.2451], ["O", 0.5971, 0.7007, 0.2727], ["O", 0.571, 0.1846, 0.6379], ["O", 0.2502, 0.5003, 0.9873], ["O", 0.8016, 0.8194, 0.7525], ["Si", 0.2444, 0.2404, 0.2161], ["Ge", 0.7987, 0.7063, 0.8352], ["O", 0.8644, 0.4132, 0.8396], ["O", 0.9194, 0.0464, 0.9445], ["O", 0.7611, 0.4471, 0.2971], ["O", 0.5616, 0.0022, 0.752], ["O", 0.8122, 0.7515, 0.9676], ["Si", 0.8092, 0.0584, 0.005], ["O", 0.4266, 0.1974, 0.4583], ["O", 0.4273, 0.4276, 0.4789], ["Ge", 0.2805, 0.0112, 0.2985], ["O", 0.0264, 0.8483, 0.4029], ["Si", 0.0863, 0.3504, 0.652], ["O", 0.9073, 0.2382, 0.2358], ["O", 0.3935, 0.9463, 0.1073], ["Si", 0.6398, 0.8899, 0.5432], ["O", 0.0558, 0.012, 0.5384], ["O", 0.8088, 0.9768, 0.1086], ["O", 0.6161, 0.455, 0.1293], ["O", 0.0518, 0.3333, 0.7728], ["O", 0.4434, 0.6207, 0.5663], ["Si", 0.6458, 0.8278, 0.3045], ["O", 0.8513, 0.552, 0.9775], ["O", 0.4894, 0.4832, 0.8086], ["Si", 0.0625, 0.8415, 0.2839], ["O", 0.653, 0.3973, 0.9175], ["Si", 0.9249, 0.5311, 0.8823], ["O", 0.2605, 0.034, 0.4292], ["O", 0.4135, 0.5992, 0.353], ["O", 0.1929, 0.63, 0.6446], ["O", 0.9362, 0.9965, 0.7269], ["O", 0.3855, 0.9295, 0.308], ["O", 0.1053, 0.7242, 0.2667], ["O", 0.7973, 0.61, 0.152], ["Si", 0.2274, 0.7623, 0.6525], ["Si", 0.5746, 0.9965, 0.8801], ["Si", 0.545, 0.6043, 0.8446], ["Si", 0.0028, 0.1669, 0.2793], ["O", 0.2782, 0.3197, 0.1155], ["Ge", 0.4181, 0.3223, 0.3905], ["O", 0.1885, 0.7152, 0.9559], ["O", 0.1456, 0.5809, 0.122], ["O", 0.1615, 0.8309, 0.5643], ["O", 0.2503, 0.5364, 0.4785], ["O", 0.4507, 0.5557, 0.1546], ["O", 0.1122, 0.196, 0.2118], ["Si", 0.5984, 0.2613, 0.7361], ["Si", 0.8678, 0.9375, 0.218], ["O", 0.6884, 0.2472, 0.1952], ["O", 0.5768, 0.9976, 0.5451], ["Si", 0.2307, 0.3653, 0.0026], ["O", 0.9055, 0.6341, 0.8003], ["O", 0.9545, 0.8519, 0.2038]]}, "run_times": ["r²SCAN and HSE06 on the channel's crystal in our DFT code (8 atoms): 8 s on 16 vCPUs (Intel Xeon).", "melt, quench and vibrations of the glass with PET-MAD, 6 runs (120 atoms): 2,476 to 2,564 s each on 4 vCPUs (AMD EPYC).", "r²SCAN relaxation of the glass in our DFT code, 5 runs (120 atoms): 98 to 581 s each on 16 vCPUs (AMD EPYC, Intel Xeon).", "levels of the glass in our DFT code, once with HSE06 and twice with dielectric-dependent PBE0, 5 runs (120 atoms): 268 to 457 s each on 16 vCPUs (AMD EPYC, Intel Xeon).", "r²SCAN relaxation of the glass in our DFT code, with no result: 325 s on 16 vCPUs (AMD EPYC).", "melt and quench of the insulator on the channel with PET-MAD, 10 runs (285 atoms): 797 to 1,622 s each on 16 vCPUs (AMD EPYC, Intel Xeon).", "r²SCAN relaxation of the stack in our DFT code, 10 runs (381 atoms): 174 to 792 s each on 16 vCPUs (AMD EPYC, Intel Xeon)."]}